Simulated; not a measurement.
{"formula": "WCrSi4", "space_group": "P4/mmm", "property": "orbital make-up of the electronic states", "method": {"name": "r²SCAN, with Löwdin's projections of the states", "program": "our DFT code", "known_error": "In our tests on 61 crystals, our DFT code and VASP agreed within 0.05 eV on a centre and 1 point on a share nine times in ten, but another choice of orbitals often changes a share by 10 to 60% of itself, and typically moves a centre by 0.1 eV, or by 0.3 for an early metal's d and 0.7 for a metal's p."}, "notes": ["Our DFT code projects the states on free atoms' orbitals, made orthogonal by Löwdin's method, and our own script averages over energy, so counts and shares are approximate.", "A shell's centre is the mean energy of the middle 80% of its filled states, over all its element's atoms, and its marks are the means around their 10% and 90% points. Its count includes its share of the bonds, so a formally empty shell has one too.", "Energies are from the Fermi level, and states are counted down to −17 eV. A shell may have gaps between its marks, so its centre is a mean and needn't be a level. Weight in a distant band can pull a mark far out, and the centre too.", "Densities of states are of both spins, and are converged to about 5%, except beside narrow peaks and in dips. Those at the Fermi level are averaged over about 0.1 eV, so beside a steep edge they take in its tail.", "The rest of the states lies in shells that aren't named, such as most elements' outer s, or in no orbital, as between the atoms. Most metals' empty p shells aren't projected on, so their neighbours' counts and shares take in part of that weight.", "These states are calculated without spin–orbit coupling, which would split W 5d.", "The remaining notes are on the crystal's structure and ground state.", "r²SCAN puts the magnetic metals Cr, Fe and Co too low in energy beside many of their compounds, so one that has been made can seem unstable, most of all where that element is among its competing phases."], "values": {"filled_shells": {"W 5d": {"electrons_per_atom": 5.5, "centre_eV": -3.42, "lower_mark_eV": -8.1, "upper_mark_eV": -1.1}, "Cr 3d": {"electrons_per_atom": 5.6, "centre_eV": -2.3, "lower_mark_eV": -6.0, "upper_mark_eV": -0.8}, "Si 3p": {"electrons_per_atom": 2.7, "centre_eV": -5.2, "lower_mark_eV": -10.6, "upper_mark_eV": -2.0}}, "states_at_the_fermi_level_per_eV_per_atom": 0.061, "mean_states_per_eV_per_atom_in_ranges_from_the_fermi_level": {"−1.5 to 0 eV": 0.3, "−0.3 to 0 eV": 0.065, "0 to 0.3 eV": 0.069, "0 to 1.5 eV": 0.34}, "shares_at_the_fermi_level_percent": {"Cr 3d": 36, "Si 3p": 32, "W 5d": 29, "the rest": 3}, "states_at_the_fermi_level_per_eV_per_atom_of_its_element": {"W 5d": 0.11, "Cr 3d": 0.13, "Si 3p": 0.029}}, "structure": {"cell": {"a": 3.144, "c": 7.637}, "sites": [["W", "1a", 0, 0, 0], ["Cr", "1d", 0.5, 0.5, 0.5], ["Si", "2g", 0, 0, 0.3426], ["Si", "2h", 0.5, 0.5, 0.173]], "relaxed_in": "r²SCAN", "starting_structure": "a calculated one from the Open Quantum Materials Database"}, "ground_state": {"method": "r²SCAN", "program": "our DFT code", "energy_above_hull_meV_per_atom": 21, "magnetic_order": "none"}, "notes_on_the_results": {"notes": ["Within 1.5 eV of the Fermi level the density of states, per eV and atom and averaged over about 0.1 eV, is highest (0.85) at +1.15 eV. Within 1.5 eV of the Fermi level it is lowest (0.061) at the Fermi level."]}, "run_times": {"this_property": ["Our DFT code, r²SCAN single point with density of states (6 atoms, 605 k-points, 3,969-point k-mesh for the density of states): 16 s on 4 vCPUs (AMD EPYC)."]}}